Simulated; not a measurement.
{"material": "amorphous Ga₀.₇La₀.₃O₁.₅ on Si", "family": "amorphous insulators on silicon, germanium and other cubic channels", "design": {"channel": "Si", "host": "Ga", "guest": "La", "share": 0.3, "nitrogen": 0}, "what": "one cell of amorphous Ga₀.₇La₀.₃O₁.₅", "formula": "Ga31La13O66", "method": "Quenched from the melt with the learned potential PET-MAD, which also gave the vibrations, and relaxed with its cell in r²SCAN (our DFT code). The gap with vibrations is from one snapshot, so its difference from the gap at rest is noisy. A gap is at Γ. It passes over one filled level for every 20 anions, and up to as many empty ones that are spread over fewer than ten atoms. The optical permittivity is from r²SCAN in VASP.", "check_against_measurements": {"summary": "This method failed its check, against internal photoemission from one group on 12 channels and photoemission from seven groups on silicon. Between channels, a change in the insulator's conduction edge over the channel's valence edge was 0.68 eV off (root mean square), where 0.5 was allowed and predicting no change gives 0.70. A change of insulator was 0.69 eV off for electrons, against 0.64, and 0.87 for holes, against 0.92. Without silica, both were about twice as far off as predicting no change. Against internal photoemission, the conduction edges of insulators other than silica lay 0.5 eV too low on silicon, on average, and 0.5 eV too high on germanium. Barriers for holes were 0.7 eV too high on average, and Al₂O₃'s and HfO₂'s on silicon 0.9 to 2.3 eV too high. Nine of the alloy channels weren't compared, SiGe among them. The channel's gap, which the barrier for electrons subtracts, is unchecked, as are the density, the permittivity and the bonds.", "properties": {}}, "caveats": ["By our own rule, a cell is partly crystallised if its cations' strongest Bragg peak is over half a perfect crystal's. Glassy ones have 0.15 to 0.4 of it, and some lie between.", "The hybrid's gaps of these glasses can miss those of real films by about 2 eV either way. Silica's is 9.9 eV against a measured 8.9 (Afanas'ev and Stesmans, 2000)."], "quench_ps": 15.0, "partly_crystallised": false, "density_g_cm3": 5.316, "optical_permittivity_zz": 3.584, "gap_ev": {"r2scan": 3.18, "hse06": 4.261, "dielectric_dependent_pbe0": 5.274, "dielectric_dependent_pbe0_with_vibrations": 4.893}, "cations": {"Ga": {"anions_around": 4.355, "median_bond_angstrom": 1.865}, "La": {"anions_around": 7.077, "median_bond_angstrom": 2.517}}, "largest_force_left_ev_angstrom": 0.038, "structure_from_learned_potential": {"lattice_angstrom": [[11.594, 0.0, 0.0], [0.0, 11.594, 0.0], [0.0, 0.0, 11.594]], "sites_fractional": [["O", 0.4984, 0.8366, 0.675], ["Ga", 0.2622, 0.1768, 0.8747], ["O", 0.9925, 0.4402, 0.9548], ["O", 0.593, 0.3712, 0.4945], ["Ga", 0.5895, 0.7867, 0.5526], ["O", 0.6203, 0.0434, 0.0935], ["Ga", 0.0971, 0.8347, 0.9132], ["O", 0.1292, 0.5701, 0.1585], ["O", 0.2281, 0.4956, 0.8818], ["Ga", 0.3652, 0.9428, 0.9512], ["O", 0.1631, 0.0113, 0.6059], ["La", 0.6223, 0.275, 0.327], ["O", 0.7184, 0.4151, 0.7702], ["La", 0.3777, 0.2644, 0.6205], ["O", 0.1238, 0.1614, 0.9681], ["O", 0.6667, 0.2655, 0.9435], ["O", 0.992, 0.9085, 0.9949], ["Ga", 0.3678, 0.4523, 0.9363], ["Ga", 0.3696, 0.7492, 0.3829], ["O", 0.7751, 0.8533, 0.0597], ["O", 0.4127, 0.0564, 0.5712], ["Ga", 0.0485, 0.5669, 0.024], ["Ga", 0.6208, 0.9005, 0.0105], ["O", 0.9149, 0.5174, 0.4624], ["Ga", 0.7184, 0.1638, 0.0511], ["O", 0.9932, 0.164, 0.1901], ["O", 0.9762, 0.1246, 0.5975], ["O", 0.6481, 0.6586, 0.6255], ["Ga", 0.2914, 0.5884, 0.6044], ["Ga", 0.0163, 0.5857, 0.5665], ["O", 0.104, 0.6755, 0.9242], ["O", 0.9203, 0.8768, 0.596], ["La", 0.301, 0.8788, 0.6698], ["O", 0.563, 0.808, 0.1381], ["O", 0.5047, 0.0521, 0.3181], ["La", 0.519, 0.6153, 0.1405], ["O", 0.8556, 0.0895, 0.0121], ["La", 0.0805, 0.4024, 0.7736], ["O", 0.9412, 0.0295, 0.8066], ["Ga", 0.4797, 0.0785, 0.1625], ["O", 0.6962, 0.969, 0.8755], ["Ga", 0.8479, 0.9393, 0.914], ["Ga", 0.1077, 0.1136, 0.4928], ["O", 0.7714, 0.051, 0.2874], ["O", 0.3289, 0.0415, 0.8285], ["O", 0.0749, 0.8381, 0.7524], ["O", 0.0696, 0.8131, 0.2843], ["Ga", 0.171, 0.9368, 0.3072], ["Ga", 0.9728, 0.1431, 0.9161], ["O", 0.3521, 0.6625, 0.252], ["O", 0.5342, 0.4667, 0.291], ["O", 0.0309, 0.9949, 0.4033], ["O", 0.8472, 0.8161, 0.3463], ["Ga", 0.8741, 0.2236, 0.6828], ["La", 0.8177, 0.0522, 0.4787], ["O", 0.3284, 0.6696, 0.7412], ["O", 0.4026, 0.6265, 0.9669], ["O", 0.3642, 0.4563, 0.1068], ["O", 0.8386, 0.2614, 0.394], ["O", 0.9198, 0.2656, 0.8314], ["O", 0.1491, 0.518, 0.6171], ["O", 0.314, 0.9003, 0.3674], ["La", 0.5911, 0.0268, 0.7116], ["Ga", 0.8983, 0.2764, 0.2392], ["O", 0.4987, 0.2371, 0.1657], ["O", 0.5183, 0.2155, 0.7402], ["Ga", 0.3663, 0.2967, 0.1149], ["Ga", 0.0222, 0.9824, 0.677], ["Ga", 0.8051, 0.7106, 0.9935], ["O", 0.3945, 0.2718, 0.4133], ["O", 0.664, 0.9263, 0.5228], ["O", 0.4976, 0.8651, 0.9133], ["O", 0.9236, 0.61, 0.692], ["O", 0.2349, 0.1079, 0.3838], ["O", 0.1462, 0.9949, 0.1651], ["Ga", 0.5917, 0.3274, 0.8174], ["Ga", 0.264, 0.6581, 0.8888], ["Ga", 0.9801, 0.8371, 0.4359], ["La", 0.9766, 0.6212, 0.288], ["O", 0.4965, 0.4522, 0.8453], ["O", 0.2568, 0.8314, 0.9118], ["O", 0.3473, 0.2843, 0.9579], ["La", 0.7965, 0.4244, 0.9574], ["O", 0.1084, 0.2743, 0.454], ["O", 0.2347, 0.256, 0.1931], ["O", 0.3929, 0.4747, 0.5659], ["O", 0.5278, 0.7571, 0.4067], ["O", 0.7426, 0.1497, 0.6426], ["Ga", 0.2672, 0.5315, 0.2181], ["Ga", 0.1387, 0.1459, 0.1312], ["Ga", 0.9305, 0.7631, 0.7178], ["La", 0.6532, 0.8883, 0.2975], ["O", 0.8463, 0.7819, 0.8511], ["O", 0.7668, 0.2889, 0.1476], ["O", 0.9056, 0.6255, 0.0815], ["O", 0.3024, 0.7213, 0.5211], ["O", 0.6806, 0.6136, 0.9743], ["O", 0.3601, 0.0388, 0.0744], ["Ga", 0.9623, 0.3583, 0.4467], ["Ga", 0.2408, 0.2831, 0.3551], ["O", 0.924, 0.3577, 0.6113], ["O", 0.2753, 0.4452, 0.3481], ["Ga", 0.381, 0.0446, 0.4185], ["La", 0.9334, 0.9592, 0.1862], ["Ga", 0.443, 0.4354, 0.4183], ["La", 0.5382, 0.6716, 0.8076], ["O", 0.0537, 0.7051, 0.4758], ["La", 0.7359, 0.4823, 0.5851], ["O", 0.9775, 0.4062, 0.2818], ["O", 0.2167, 0.2568, 0.7465]]}, "structure_after_r2scan": {"lattice_angstrom": [[11.651, -0.03, 0.071], [-0.03, 11.55, -0.035], [0.071, -0.035, 11.66]], "sites_fractional": [["O", 0.499, 0.8379, 0.6794], ["Ga", 0.2632, 0.1777, 0.8742], ["O", 0.9896, 0.4453, 0.9509], ["O", 0.599, 0.3758, 0.487], ["Ga", 0.5885, 0.7875, 0.5558], ["O", 0.6189, 0.0446, 0.092], ["Ga", 0.098, 0.8381, 0.913], ["O", 0.1289, 0.5663, 0.1583], ["O", 0.2257, 0.4962, 0.883], ["Ga", 0.3668, 0.9436, 0.9508], ["O", 0.1652, 0.0119, 0.6056], ["La", 0.6222, 0.2707, 0.3257], ["O", 0.716, 0.4181, 0.7724], ["La", 0.378, 0.2604, 0.6183], ["O", 0.1253, 0.1591, 0.9677], ["O", 0.6641, 0.2672, 0.9439], ["O", 0.9933, 0.9142, 0.9939], ["Ga", 0.3641, 0.4535, 0.938], ["Ga", 0.3681, 0.7486, 0.3846], ["O", 0.7768, 0.8557, 0.0598], ["O", 0.414, 0.0539, 0.5686], ["Ga", 0.0485, 0.5683, 0.0249], ["Ga", 0.6218, 0.9, 0.0118], ["O", 0.9157, 0.5158, 0.4634], ["Ga", 0.717, 0.1652, 0.049], ["O", 0.9922, 0.1628, 0.1858], ["O", 0.9782, 0.1222, 0.5967], ["O", 0.6461, 0.6583, 0.6263], ["Ga", 0.2932, 0.5881, 0.6057], ["Ga", 0.0188, 0.5853, 0.564], ["O", 0.1049, 0.6793, 0.9288], ["O", 0.9235, 0.8738, 0.5963], ["La", 0.3015, 0.8807, 0.6718], ["O", 0.5664, 0.8079, 0.14], ["O", 0.5017, 0.05, 0.316], ["La", 0.5169, 0.6153, 0.1382], ["O", 0.8532, 0.091, 0.0087], ["La", 0.0807, 0.4035, 0.7727], ["O", 0.9426, 0.0288, 0.8055], ["Ga", 0.4784, 0.0784, 0.1616], ["O", 0.6965, 0.9643, 0.8745], ["Ga", 0.8482, 0.9399, 0.9137], ["Ga", 0.1091, 0.1127, 0.4916], ["O", 0.7668, 0.054, 0.2895], ["O", 0.3347, 0.0434, 0.8285], ["O", 0.0764, 0.8381, 0.7528], ["O", 0.0628, 0.8091, 0.2782], ["Ga", 0.1678, 0.9282, 0.3033], ["Ga", 0.9747, 0.1421, 0.9158], ["O", 0.3501, 0.6639, 0.2532], ["O", 0.5332, 0.4727, 0.2883], ["O", 0.035, 0.9911, 0.4025], ["O", 0.8434, 0.8231, 0.3508], ["Ga", 0.8774, 0.2207, 0.6835], ["La", 0.8197, 0.0483, 0.4797], ["O", 0.3287, 0.6691, 0.7421], ["O", 0.3989, 0.6279, 0.9675], ["O", 0.3618, 0.4559, 0.107], ["O", 0.8388, 0.2577, 0.3937], ["O", 0.9242, 0.2641, 0.8298], ["O", 0.1499, 0.519, 0.6165], ["O", 0.3087, 0.8984, 0.3667], ["La", 0.5925, 0.0282, 0.7134], ["Ga", 0.8963, 0.2732, 0.2388], ["O", 0.4969, 0.2374, 0.1661], ["O", 0.5198, 0.2191, 0.7368], ["Ga", 0.3654, 0.2959, 0.1147], ["Ga", 0.0242, 0.9814, 0.6758], ["Ga", 0.8061, 0.7113, 0.9958], ["O", 0.3981, 0.2756, 0.4124], ["O", 0.6638, 0.9275, 0.5262], ["O", 0.498, 0.8627, 0.9183], ["O", 0.9273, 0.6093, 0.6907], ["O", 0.2392, 0.1132, 0.3882], ["O", 0.1452, 0.9937, 0.1662], ["Ga", 0.5893, 0.3298, 0.8199], ["Ga", 0.2629, 0.6599, 0.8892], ["Ga", 0.9783, 0.8348, 0.4351], ["La", 0.9758, 0.6155, 0.286], ["O", 0.4946, 0.454, 0.8492], ["O", 0.2572, 0.835, 0.907], ["O", 0.3472, 0.2843, 0.9587], ["La", 0.7951, 0.4267, 0.9578], ["O", 0.1055, 0.274, 0.4499], ["O", 0.2346, 0.2542, 0.1941], ["O", 0.394, 0.4744, 0.5648], ["O", 0.5245, 0.7619, 0.4114], ["O", 0.7464, 0.1457, 0.6447], ["Ga", 0.2666, 0.5315, 0.2188], ["Ga", 0.1393, 0.1446, 0.1304], ["Ga", 0.9334, 0.7623, 0.7193], ["La", 0.6508, 0.8895, 0.2996], ["O", 0.8511, 0.78, 0.854], ["O", 0.7659, 0.2881, 0.1479], ["O", 0.9046, 0.6262, 0.084], ["O", 0.3019, 0.7217, 0.5232], ["O", 0.6815, 0.6143, 0.9763], ["O", 0.3595, 0.0386, 0.0748], ["Ga", 0.9607, 0.3557, 0.446], ["Ga", 0.2427, 0.2838, 0.3557], ["O", 0.9229, 0.3557, 0.6108], ["O", 0.2753, 0.4459, 0.348], ["Ga", 0.3788, 0.0414, 0.4175], ["La", 0.9319, 0.9593, 0.1851], ["Ga", 0.4462, 0.4377, 0.4172], ["La", 0.5373, 0.6716, 0.8094], ["O", 0.0534, 0.7027, 0.4694], ["La", 0.738, 0.4819, 0.5873], ["O", 0.9735, 0.4047, 0.2806], ["O", 0.219, 0.2584, 0.7476]]}, "run_times": ["r²SCAN and HSE06 on the channel's crystal in our DFT code (8 atoms): 26 s on 16 vCPUs (Intel Xeon).", "melt, quench and vibrations of the glass with PET-MAD, 6 runs (110 atoms): 2,266 to 2,457 s each on 4 vCPUs (AMD EPYC).", "r²SCAN relaxation of the glass in our DFT code, 6 runs (110 atoms): 172 to 294 s each on 16 vCPUs (AMD EPYC, Intel Xeon).", "levels of the glass in our DFT code, once with HSE06 and twice with dielectric-dependent PBE0, 6 runs (110 atoms): 344 to 837 s each on 16 vCPUs (AMD EPYC, Intel Xeon).", "melt and quench of the insulator on the channel with PET-MAD, 10 runs (229 atoms): 842 to 1,359 s each on 16 vCPUs (AMD EPYC).", "r²SCAN relaxation of the stack in our DFT code, 10 runs (229 atoms): 112 to 418 s each on 16 vCPUs (AMD EPYC, Intel Xeon)."]}